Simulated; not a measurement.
{"formula": "GdI3", "space_group": "C2/m", "property": "band gap", "method": {"name": "HSE06, without phonons or spin–orbit coupling, but for the values that name the coupling", "program": "dft", "known_error": "In our tests on 150 semiconductors to which it gave 1 to 4 eV, HSE06 missed the measured gap by 0.3 eV on average, and was up to about 1 eV too narrow in ionic ones."}, "notes": ["That is with the moments along c, and is only an estimate, since a magnet's band edges may be other states in the two methods.", "Coordinates of k are in the reciprocal axes of the conventional cell.", "The remaining notes are on the crystal's structure and ground state.", "r²SCAN+rVV10 can choose the wrong magnetic order, or give one to a crystal that really has none."], "values": {"band_gap_eV": 3.5, "gap_type": "indirect, but nearly direct", "valence_top_at": "Γ", "conduction_bottom_at": "zone-boundary point k = (0, 1, 0)", "least_direct_gap_eV": 3.51, "least_direct_gap_at": "zone-boundary point k = (0, 1, 0)", "band_gap_with_spin_orbit_eV": 3.03}, "structure": {"cell": {"a": 7.569, "b": 13.096, "c": 7.444, "beta": 109.8}, "sites": [["Gd", "4g", 0, 0.1665, 0], ["I", "4i", 0.2407, 0, 0.2548], ["I", "8j", 0.2463, 0.1704, 0.7495]], "relaxed_in": "r²SCAN+rVV10", "starting_structure": "a calculated one from the Alexandria database"}, "ground_state": {"method": "r²SCAN+rVV10", "program": "dft", "energy_above_hull_meV_per_atom": 0, "band_gap_eV": 2.55, "band_gap_with_spin_orbit_eV": 2.08, "magnetic_order": "antiferromagnetic"}, "notes_on_the_results": {"notes": ["The gap with spin–orbit coupling is HSE06's, less the 0.47 eV that the coupling takes from the gap in r²SCAN+rVV10 on this structure."]}, "run_times": {"this_property": ["HSE06 single point with band energies (8 atoms, 3×3×3 k-mesh, bands at 5 k-points, spin-polarised): 1.9 min on 16 vCPUs (Intel Xeon)."]}}